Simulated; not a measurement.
{"formula": "NiIr5Ga6", "space_group": "P2/m", "property": "plasma frequency and Fermi velocity", "method": {"name": "r²SCAN", "program": "The DFT code and BoltzTraP2 26.3.1", "known_error": "In our tests on 28 metals, its plasma frequencies missed the measured ones by 13% in the median and were mostly too high, most of all in the magnets Fe and FeSn, at 1.7 and 2.6 times the measured."}, "notes": ["BoltzTraP2 interpolated the bands from 2648 irreducible k-points. The sums over the Fermi surface are at 300 K, without spin–orbit coupling. The plasma frequency is Drude's, unscreened. All electrons are taken to have one mean free path λ, which isn't calculated. Correlations that make electrons heavier are left out."], "values": {"plasma_frequency_eV": 5.05, "rms_fermi_velocity_1e5_m_per_s": 6.63, "resistivity_times_mean_free_path_1e-16_ohm_m2": 14.4, "lowest_plasma_frequency_eV": 3.95, "highest_plasma_frequency_eV": 6.32, "resistivity_times_mean_free_path_along_best_axis_1e-16_ohm_m2": 8.99, "resistivity_times_mean_free_path_along_worst_axis_1e-16_ohm_m2": 22.4}, "structure": {"cell": {"a": 4.341, "b": 5.818, "c": 6.645, "beta": 102.77}, "sites": [["Ni", "1a", 0, 0, 0], ["Ir", "1b", 0, 0.5, 0], ["Ir", "2m", 0.3182, 0, 0.6702], ["Ir", "2n", 0.3235, 0.5, 0.6642], ["Ga", "2j", 0.5, 0.2453, 0], ["Ga", "4o", 0.1758, 0.2482, 0.3289]], "relaxed_in": "r²SCAN", "starting_structure": "a calculated one from the Alexandria database"}, "ground_state": {"method": "r²SCAN", "program": "dft", "energy_above_hull_meV_per_atom": 30, "magnetic_order": "none"}, "notes_on_the_results": {"notes": ["The plasma frequency is 6.32 eV at 19° from the normal to the bc plane, 4.59 at 19° from c and 3.95 along b, with a root mean square of 5.05. On their own k-mesh, these sums have 0.30 states per eV and atom at the Fermi level.", "The resistivity times λ is 8.99 × 10⁻¹⁶ Ω m² at 20° from the normal to the bc plane, 18.8 at 9° from [10−1] and 22.4 along b, with a harmonic mean of 14.4."]}, "run_times": {"this_property": ["r²SCAN single point with band energies, 9 runs (12 atoms, 270 k-points): from 15 s (bands at 135 k-points) to 30 s (bands at 945 k-points) on 16 vCPUs, summing to 3.5 min.", "BoltzTraP2, band interpolation and Boltzmann transport, 4 runs (12 atoms, 6 bands): from 6 s (135 irreducible k-points) to 45 s (2,648 irreducible k-points) on 4 vCPUs (AMD EPYC), summing to 69 s.", "Together these used 60 vCPU-minutes."]}}